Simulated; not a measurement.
{"formula": "Sc8As3P3S", "space_group": "R-3m", "property": "orbital make-up of the electronic states", "method": {"name": "r²SCAN, with Löwdin's projections of the states", "program": "our DFT code", "known_error": "In our tests on 61 crystals, our DFT code and VASP agreed within 0.05 eV on a centre and 1 point on a share nine times in ten, but another choice of orbitals often changes a share by 10 to 60% of itself, and typically moves a centre by 0.1 eV, or by 0.3 for an early metal's d and 0.7 for a metal's p."}, "notes": ["Our DFT code projects the states on free atoms' orbitals, made orthogonal by Löwdin's method, and our own script averages over energy, so counts and shares are approximate.", "A shell's centre is the mean energy of the middle 80% of its filled states, over all its element's atoms, and its marks are the means around their 10% and 90% points. Its count includes its share of the bonds, so a formally empty shell has one too.", "Energies are from the Fermi level, and states are counted down to −17 eV. A shell may have gaps between its marks, so its centre is a mean and needn't be a level. Weight in a distant band can pull a mark far out, and the centre too.", "Densities of states are of both spins, and are converged to about 5%, except beside narrow peaks and in dips. Those at the Fermi level are averaged over about 0.1 eV, so beside a steep edge they take in its tail.", "The rest of the states lies in shells that aren't named, such as most elements' outer s, or in no orbital, as between the atoms. Most metals' empty p shells aren't projected on, so their neighbours' counts and shares take in part of that weight.", "The d shell of Sc is wide enough to take in part of the neighbours' states, so its weight in the filled states and at the Fermi level can be too high."], "structure": {"cell": {"a": 7.528, "c": 18.535}, "sites": [["Sc", "6c", 0, 0, 0.2527], ["Sc", "18h", 0.1664, 0.8336, 0.5862], ["As", "9d", 0.5, 0, 0.5], ["P", "9e", 0.5, 0, 0], ["S", "3a", 0, 0, 0]], "relaxed_in": "r²SCAN", "starting_structure": "a calculated one from the Alexandria database"}, "values": {"filled_shells": {"Sc 3d": {"electrons_per_atom": 1.8, "centre_eV": -2.72, "lower_mark_eV": null, "upper_mark_eV": -0.4}, "As 4s": {"electrons_per_atom": 1.6, "centre_eV": -11.11, "lower_mark_eV": -11.7, "upper_mark_eV": -9.9}, "As 4p": {"electrons_per_atom": 4.1, "centre_eV": -2.98, "lower_mark_eV": -4.6, "upper_mark_eV": -1.6}, "P 3p": {"electrons_per_atom": 4.1, "centre_eV": -3.21, "lower_mark_eV": -4.7, "upper_mark_eV": -1.9}, "S 3p": {"electrons_per_atom": 4.8, "centre_eV": -5.14, "lower_mark_eV": -5.7, "upper_mark_eV": -3.3}}, "states_at_the_fermi_level_per_eV_per_atom": 0.34, "mean_states_per_eV_per_atom_in_ranges_from_the_fermi_level": {"−1.5 to 0 eV": 0.26, "−0.3 to 0 eV": 0.34, "0 to 0.3 eV": 0.3, "0 to 1.5 eV": 0.56}, "shares_at_the_fermi_level_percent": {"Sc 3d": 86, "As 4p": 4, "P 3p": 3, "the rest": 7}, "states_at_the_fermi_level_per_eV_per_atom_of_its_element": {"Sc 3d": 0.55, "As 4s": 0.001, "As 4p": 0.063, "P 3p": 0.053, "S 3p": 0.011}}, "ground_state": {"method": "r²SCAN", "program": "our DFT code", "energy_above_hull_meV_per_atom": 50, "magnetic_order": "none"}, "notes_on_the_results": {"notes": ["Part of Sc 3d lies far down, among the s bands, which pull its lower mark down to −7.7 eV, so that isn't given as a value.", "Within 1.5 eV of the Fermi level the density of states, per eV and atom and averaged over about 0.1 eV, is highest (0.92) at +1.35 eV. Within 1.5 eV of the Fermi level it is lowest (0.097) at −0.95 eV."]}, "run_times": {"this_property": ["Our DFT code, r²SCAN single point with density of states (15 atoms, 6×6×6 k-mesh, 11×11×11 k-mesh for the density of states): 33 s on 16 vCPUs (AMD EPYC)."]}}